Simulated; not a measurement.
{"formula": "Li2YbSnO4", "space_group": "Imm2", "property": "magnetic ground state among collinear orders", "method": {"name": "r²SCAN", "program": "dft", "known_error": "On compounds of Ce, Yb and the actinides in our tests, it told rightly whether a magnet has a net moment or is an antiferromagnet in 29 of 41, and gave moments to 30 of 43 that have no magnetic order. Its competing phases and elements may have used any of our builds. Put on one zero, their energies agreed within 0.13 meV per atom in nine of ten, but about one magnetic run in fifty ended in another state."}, "notes": ["The moments are spins alone, and a site's is that within a sphere whose radius is about 0.4 of its atom's shortest bond.", "The values with spin–orbit coupling rest on a further run, with no atom moved and the spins started along c. All the others leave it out.", "r²SCAN binds trivalent Yb too weakly, by about 0.6 eV for each Yb atom beyond its usual error, and divalent YbCl₂ by 0.4, in our tests against measurement. It also puts Yb's filled 4f levels too high, which narrows the gap of a compound of divalent Yb or closes it.", "r²SCAN can give a metal moments that are too large, or that the real one lacks, and can choose the wrong order."], "caution": "Some of these results are doubtful; see the notes after them.", "structure": {"cell": {"a": 4.474, "b": 8.368, "c": 4.913}, "sites": [["Li", "4d", 0, 0.2489, 0], ["Yb", "2a", 0, 0, 0.4879], ["Sn", "2b", 0, 0.5, 0.4881], ["O", "2a", 0, 0, 0.9627], ["O", "2b", 0, 0.5, 0.9052], ["O", "4d", 0, 0.2622, 0.4102]], "relaxed_in": "r²SCAN", "starting_structure": "a calculated one from the Alexandria database"}, "values": {"magnetic_order": "antiferromagnetic", "kind_of_order_is_decided_in_this_method": false, "net_moment_μB_per_formula_unit": 0.0, "site_moments_μB": {"Yb": [0.41, -0.41]}, "with_spin_orbit": {"sizes_of_spin_moments_μB": {"Yb": 0.31}}, "without_it_on_the_same_k_points": {"sizes_of_spin_moments_μB": {"Yb": 0.41}}, "list_of_orders": [{"order": "the ground state's order (spins opposed in half of the Yb–Yb pairs at 4.73 Å and half at 5.31 Å)", "energy_meV_per_magnetic_atom": -10.5}, {"order": "spins opposed in all of the Yb–Yb pairs at 4.73 Å and none at 5.31 Å", "energy_meV_per_magnetic_atom": -3.7}, {"order": "spins opposed in none of the Yb–Yb pairs at 4.73 Å and all at 5.31 Å", "energy_meV_per_magnetic_atom": -3.7}, {"order": "spins opposed in all of the Yb–Yb pairs at 4.73 Å and all at 5.31 Å", "energy_meV_per_magnetic_atom": -3.5}, {"order": "parallel spins", "energy_meV_per_magnetic_atom": 0}]}, "ground_state": {"method": "r²SCAN", "program": "dft", "energy_above_hull_meV_per_atom": 164}, "notes_on_the_results": {"notes": ["By their coarse meshes of k-points, the list's energies can be several meV off.", "The crystal's relaxation began in space group I-42m with 8 atoms in the primitive cell, and didn't keep that symmetry.", "The magnetic order is undecided, since the states that were compared may fill their orbitals differently. The values are for the one that ends lowest. Spins are opposed in all of the Yb–Yb pairs at 4.47 Å and in none at 4.91 Å. The spins form alternating (1 −1 0) layers, 3.9 Å apart. In the usual tetragonal axes of the undistorted crystal, they are (101) layers. The pairs that O bridges at over 140° are Yb–O–Yb at 4.47 Å (159°), all opposed; and Yb–O–Yb at 4.91 Å (180°), all parallel.", "This is the lowest state found from 12 collinear starts. The list's distances and energies, per Yb, are from rougher runs with fewer k-points, on one structure from earlier in the search, far from the final one. With the two compared states relaxed and with the full k-points, this state lies 23 meV per Yb below parallel spins.", "This order ends lower than in the list, after a relaxation that strains the crystal by up to 5.6% and shifts atoms by up to 0.23 Å.", "The starting structure's symmetry leaves electrons in a partly filled degenerate level, so strains that split it were tried too, and led to this state. Parallel spins weren't found with it split alike, so the difference between the two isn't a coupling of spins alone.", "Spin–orbit coupling, which the search of orders leaves out, splits an f shell's levels by itself, so the real crystal may gain nothing by distorting.", "With an open 4f shell on Yb, the crystal may really have a gap: in our tests r²SCAN left none in NaYbS₂, to which HSE06 gave 2.2 eV.", "Spin–orbit coupling takes the ground state's density of states at the Fermi level from 0.44 to 0.57 per eV per atom."]}}